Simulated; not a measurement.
{"formula": "PbGaF5", "space_group": "C2/c", "property": "Bader charges", "method": {"name": "r²SCAN, with Bader's analysis of the density", "program": "our DFT code", "known_error": "In our tests on over 100 crystals, our DFT code's and VASP's mean charges of an element differed by 0.01 e in the median, and by about 0.3 e at most, in perchlorates, where our DFT code's match a calculation with all the electrons."}, "notes": ["A Bader charge is not an oxidation state: in a salt it's usually smaller, and in an alloy it also counts how the atoms share the space.", "Our own script averages the atoms' charges, and gives any maximum of the density on a bond between two like atoms of a non-metal or metalloid to those atoms.", "The values leave out spin–orbit coupling.", "The remaining notes are on the crystal's structure and ground state.", "Without spin–orbit coupling, the gap in r²SCAN of a halide of Tl or Pb is typically about 10% too narrow.", "With spin–orbit coupling a gap in r²SCAN is usually too narrow, so it needn't be nearer the real one than the gap without."], "caution": "The crystal's structure or ground state is in some doubt; see the notes after the results.", "structure": {"cell": {"a": 8.624, "b": 6.768, "c": 7.726, "beta": 109.41}, "sites": [["Pb", "4e", 0, 0.4661, 0.25], ["Ga", "4a", 0, 0, 0], ["F", "4e", 0, 0.0567, 0.25], ["F", "8f", -0.0427, 0.2737, 0.9457], ["F", "8f", 0.2216, -0.0515, 0.5766]], "relaxed_in": "r²SCAN", "starting_structure": "a calculated one from the Alexandria database"}, "values": {"mean_charges_e": {"Pb": 1.67, "Ga": 2.21, "F": -0.78}, "mean_basin_volumes_Å3": {"Pb": 22.2, "Ga": 6.5, "F": 15.4}}, "ground_state": {"method": "r²SCAN", "program": "our DFT code", "energy_above_hull_meV_per_atom": 37, "magnetic_order": "none"}, "notes_on_the_results": {"notes": ["The remaining notes are on the crystal's structure and ground state.", "The crystal's relaxation moved far from the starting structure.", "The crystal lies 37 meV per atom above another structure of this formula, one built by analogy with a form of BaGaF₅, in space group P2_12_12_1."]}, "run_times": {"this_property": ["Our DFT code, r²SCAN single point with Bader charges (14 atoms, 192 k-points): 31 s on 4 vCPUs (Intel Xeon)."]}}